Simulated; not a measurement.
{"formula": "C3H7NNiO7", "space_group": "P2_12_12_1", "property": "refractive index and optical absorption", "method": {"name": "r²SCAN+U+rVV10 by independent particles, moved to HSE06's gap, without excitons, local fields, phonons or spin–orbit coupling", "program": "dft", "known_error": "We have no test on magnets, and in our tests on 54 other crystals with direct gaps over 1.2 eV, it missed the refractive index measured below the gap by 3% on average."}, "notes": ["In a magnet one shift for all transitions is crude, and those within an ion's own shell, which colour many such crystals, are missing.", "The onsets share the error of HSE06's gap. In our tests on 44 magnetic insulators of 3d metals, HSE06 missed the measured gap, mostly an edge of absorption, by 0.7 eV on average, and was usually too wide.", "Coordinates of k are in the reciprocal axes of the conventional cell.", "The remaining notes are on the crystal's structure and ground state.", "In our tests on oxides of divalent Mn or Ni, the gap in r²SCAN with a U was mostly too narrow, by up to 1.8 eV.", "r²SCAN+U+rVV10 can choose the wrong magnetic order, or give one to a crystal that really has none."], "values": {"refractive_index_at_long_wavelengths": 1.57, "electronic_permittivity": 2.45, "refractive_index_at_589_nm": 1.58, "refractive_index_at_589_nm_by_polarisation": {"along a": 1.58, "along b": 1.61, "along c": 1.55}, "birefringence_at_long_wavelengths": 0.063, "birefringence_at_589_nm": 0.067, "abbe_number": 52, "onset_of_direct_absorption_at_1_per_μm_eV": 5.89, "onset_above_band_gap_eV": 0.05, "onset_of_direct_absorption_at_10_per_μm_eV": 6.84, "direct_absorption_at_589_nm_per_μm": 0, "efficiency_of_an_ideal_solar_cell_0.5_μm_thick_by_direct_absorption_percent": 0.0}, "structure": {"cell": {"a": 7.549, "b": 7.829, "c": 12.498}, "sites": [["N", "4a", 0.0304, 0.067, 0.2489], ["H", "4a", 0.0212, 0.564, 0.3275], ["H", "4a", 0.0661, 0.6117, 0.1974], ["H", "4a", 0.0848, 0.1857, 0.7293], ["H", "4a", 0.1418, 0.1438, 0.2502], ["H", "4a", 0.1232, 0.3083, 0.0402], ["H", "4a", 0.1663, 0.9068, 0.3365], ["H", "4a", 0.224, 0.2023, 0.4748], ["Ni", "4a", 0.0436, 0.4914, 0.5796], ["C", "4a", 0.0505, 0.7331, 0.7565], ["C", "4a", 0.1814, 0.7616, 0.0376], ["C", "4a", 0.2174, 0.2702, 0.9776], ["O", "4a", 0.0349, 0.836, 0.0425], ["O", "4a", 0.0777, 0.8992, 0.2766], ["O", "4a", 0.103, 0.8605, 0.8094], ["O", "4a", 0.146, 0.659, 0.6888], ["O", "4a", 0.1511, 0.6365, 0.4589], ["O", "4a", 0.1877, 0.1327, 0.9278], ["O", "4a", 0.2273, 0.6443, 0.1015]], "relaxed_in": "r²SCAN+U+rVV10 (U = 2.4 eV on Ni)", "starting_structure": "a measured one from the Crystallography Open Database"}, "ground_state": {"method": "r²SCAN+U+rVV10", "program": "dft", "energy_above_hull_meV_per_atom": 217, "magnetic_order": "antiferromagnetic"}, "notes_on_the_results": {"notes": ["Every transition is moved up by 1.33 eV, which makes the least direct gap 5.89 eV, as in HSE06. The band gap in HSE06 is 5.84 eV, and without phonons nothing is absorbed between the two.", "The transition across r²SCAN+U+rVV10's least direct gap, at the zone-boundary point k = (0, 0.5, 0), is weak: its Kane energy 2|p|²/m is 0.05 eV, as a mean over polarisations (0.00 along a, 0.15 along b and 0.00 along c). The first transition at that point whose mean Kane energy is 1 eV or more lies 1.26 eV higher.", "The polarisations' onsets lie close together: their spread, from where one reaches 1 per μm to where all do, is 0.03 eV.", "Up to 13 eV, the mean ε₂, smoothed by 0.1 eV, has peaks of 2.5 at 7.5 eV and 2.2 at 11.6 eV."]}, "run_times": {"this_property": ["HSE06 single point with band energies (76 atoms, 8 k-points, bands at 5 k-points, spin-polarised): 2.8 min on 32 vCPUs (Intel Xeon).", "r²SCAN+U+rVV10 single point with independent-particle optics (76 atoms, 75 k-points, 369 bands, k·p interpolation between the k-points, spin-polarised): 4.8 min on 16 vCPUs (AMD EPYC).", "r²SCAN+U+rVV10 single point with independent-particle optics (76 atoms, 75 k-points, 1 k-point for the optics, 142 empty bands, spin-polarised): 13 min on 16 vCPUs (Intel Xeon).", "Together these used 6.2 vCPU-hours."]}}